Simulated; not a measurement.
{"formula": "C16H15NO3S", "space_group": "P-1", "property": "effective masses", "method": {"name": "r²SCAN+rVV10 without spin–orbit coupling or phonons, as the bare bands' conductivity masses, averaged over each edge's carriers at 300 K", "program": "The DFT code and BoltzTraP2 26.3.1"}, "notes": ["A carrier's mass is the harmonic mean over directions.", "The distance to the next band is the least at one k-point, among the states within 0.1 eV of the edge.", "A density-of-states mass gives the effective density of states at 300 K, and can lie under the conductivity mass where a band isn't parabolic.", "Values are capped at 50 mₑ. A heavier mass is only rough, and the interpolation's noise can make it far too light.", "Coordinates of k are in the reciprocal axes of the conventional cell.", "The remaining notes are on the crystal's structure and ground state.", "In a crystal of molecules, the gap in r²SCAN+rVV10 was typically 35 to 45% narrower than by G₀W₀ in our tests."], "caution": "Some of these results are doubtful; see the notes after them.", "structure": {"cell": {"a": 8.234, "b": 9.515, "c": 9.669, "alpha": 78.91, "beta": 65.04, "gamma": 78.07}, "sites": [["C", "2i", 0.0645, 0.2893, 0.0962], ["C", "2i", 0.0632, 0.4873, 0.2012], ["C", "2i", 0.1342, 0.1672, 0.019], ["C", "2i", 0.1127, 0.5251, 0.7624], ["C", "2i", 0.133, 0.5985, 0.243], ["C", "2i", 0.1768, 0.3729, 0.1122], ["C", "2i", 0.2293, 0.0573, 0.3702], ["C", "2i", 0.2513, 0.1072, 0.4863], ["C", "2i", 0.2207, 0.9116, 0.377], ["C", "2i", 0.2647, 1.0117, 0.6106], ["C", "2i", 0.2371, 0.8139, 0.4984], ["C", "2i", 0.2588, 0.8657, 0.614], ["C", "2i", 0.2785, 0.4292, 0.678], ["C", "2i", 0.3213, 0.1295, 0.9576], ["C", "2i", 0.3641, 0.3339, 0.0478], ["C", "2i", 0.4346, 0.2117, 0.9718], ["H", "2i", 0.0477, 0.1034, 0.0067], ["H", "2i", 0.0238, 0.6835, 0.2948], ["H", "2i", 0.2172, 0.1325, 0.2747], ["H", "2i", 0.2388, 0.3344, 0.6598], ["H", "2i", 0.199, 0.8738, 0.2883], ["H", "2i", 0.2581, 0.2211, 0.479], ["H", "2i", 0.2329, 0.6495, 0.1389], ["H", "2i", 0.3235, 0.4808, 0.3057], ["H", "2i", 0.2819, 0.0486, 0.7022], ["H", "2i", 0.23, 0.7007, 0.5016], ["H", "2i", 0.3797, 0.0337, 0.8987], ["H", "2i", 0.3597, 0.481, 0.5654], ["H", "2i", 0.3641, 0.3934, 0.7423], ["H", "2i", 0.453, 0.395, 0.0613], ["H", "2i", 0.4208, 0.8221, 0.0747], ["O", "2i", 0.2097, 0.5409, 0.3537], ["O", "2i", 0.2616, 0.8191, 0.8878], ["O", "2i", 0.4497, 0.6417, 0.7045], ["N", "2i", 0.1155, 0.6455, 0.8291], ["S", "2i", 0.2872, 0.7417, 0.7651]], "relaxed_in": "r²SCAN+rVV10", "starting_structure": "a measured one from the Crystallography Open Database"}, "values": {"electron_mass_mₑ": 19, "electron_masses_by_direction_mₑ": {"at 6° from a": 9.3, "at 13° from [01−1]": 30, "at 16° from [1−1−1]": "over 50"}, "electron_density_of_states_mass_mₑ": 11, "effective_density_of_conduction_states_at_300_K_per_cm3": 9.7e+20, "conduction_bottom_at": "near k = (0.12, 0.28, 0.11)", "distance_to_the_next_conduction_band_eV": 0.02, "hole_mass_mₑ": 8.4, "hole_masses_by_direction_mₑ": {"at 6° from [1−10]": 3.4, "at 25° from [11−1]": 23, "at 2° from [111]": 48}, "hole_density_of_states_mass_mₑ": 7.0, "effective_density_of_valence_states_at_300_K_per_cm3": 4.6e+20, "valence_top_at": "zone-boundary point k = (0.5, 0, 0)", "distance_to_the_next_valence_band_eV": 0.17}, "ground_state": {"method": "r²SCAN+rVV10", "program": "dft", "energy_above_hull_meV_per_atom": 218, "magnetic_order": "none"}, "notes_on_the_results": {"notes": ["Electrons, whose edge lies at a point near k = (0.12, 0.28, 0.11): 9.33 mₑ at 6° from a, 29.7 at 13° from [01−1] and 75 at 16° from [1−1−1], with a harmonic mean of 19.4. Their density-of-states mass, with all bands and valleys, is 11.5 mₑ. At the edge's own wavevector, the next band lies 0.23 eV higher. Among the states within 0.1 eV of the edge, that vertical distance falls to about 0.02 eV.", "HSE06 puts the conduction bottom at Γ, so the electrons' masses may differ from these.", "The remaining notes are on the crystal's structure and ground state.", "Its volume ends 7% smaller than in the measured structure from which it began. The calculation leaves out thermal and zero-point expansion."], "on_the_method": {"known_error": "We have no test on crystals of molecules or on bands as narrow as its electrons' and holes', whose masses depend strongly on the functional, and whose real carriers often hop as small polarons."}}, "run_times": {"this_property": ["r²SCAN+rVV10 single point with band energies, 5 runs (72 atoms, 18 k-points): from 13 s (bands at 1 k-point) to 86 s (bands at 280 k-points) on 16 vCPUs, summing to 4.2 min.", "BoltzTraP2, band interpolation and Boltzmann transport (72 atoms, 5 bands, 286 irreducible k-points): 3 s on 4 vCPUs (AMD EPYC).", "Together these used 67 vCPU-minutes."]}}